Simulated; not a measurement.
{"material": "amorphous SiO₂/largely crystalline HfO₂ with an oxide layer of 75% Yb and 25% Be", "family": "dipole layers between amorphous silica and largely crystalline hafnia", "design": {"dopant": "Be", "codopant": "Yb", "share": 75}, "added_cations_1e14_per_cm2": {"Be": 1.81, "Yb": 5.44}, "method": "Learned potentials made this structure. NEP89 quenched the two films, and PET-MAD relaxed them, and then, with every mass set to 25 u, melted the middle of the stack at 5000 K, held it at 3200 K for 4.5 ps, cooled it to 1400 K in 9 ps and then to 100 K, and relaxed it. r²SCAN in VASP at 420 eV (PAW, Γ point, dipole correction) then relaxed it for up to 12 steps, towards 0.12 eV/Å. Atoms tagged 0 stayed where the potentials put them, and those tagged 2 moved as one body. A threshold shift is the vacuum step of a blank, which is the same stack with a layer of HfO₂, less this stack's. The learned potential is poor for open 4f shells, so it melted Lu in place of Yb, and only the DFT relaxation tells the two apart. There Yb is trivalent, with its 4f electrons held in the core, so their levels are left out of the gap. Our DFT code has no PAW file of Eu, Gd or Yb with 4f in the core, so VASP calculated these cells. The undoped ones are our DFT code's.", "check_against_measurements": "This method missed its check: for six elements, differences between mean shifts were 0.32 V off, where 0.25 was allowed and predicting no change gives 0.44. That supports a large change's direction, and not its size. The other quantities are unchecked. No measured shift was compared for Be. No measured shift was compared for Yb.", "limits": "There is no silicon channel, gate metal or fixed charge, and the layer was put at the interface by hand. The potentials have no explicit long-range electrostatics. PET-MAD's energies favour large dipoles more than r²SCAN's do, so it probably exaggerates differences between layers. The slab's free faces can set its gap. The melt's height is fixed by an assumed volume for each oxide, which the added thickness mostly repeats.", "note": "This is one small glass. Its step scatters from glass to glass by 0.6 to 1.2 V, depending on the layer, so only the mean of many is a prediction. A state's shares are of its weight inside VASP's PAW spheres, and another division would give other shares.", "zero_of_the_shifts": "The blank only adds HfO₂ to HfO₂, which should shift nothing, yet its vacuum step lies 0.26 ± 0.05 V from that of the stack with no layer, for an unknown cause. So the zero of these shifts is unsure by about that much, and those from the blank were mostly more negative than the measured ones.", "threshold_shift_of_all_cells_V": {"mean": -0.31, "standard_error": 0.082, "cells": 125, "mean_from_the_stack_with_no_layer": -0.051}, "r2SCAN": {"vacuum_step_hafnia_less_silica_eV": -1.453, "slab_gap_eV": 4.109, "highest_filled_state_shares": {"O": 0.9, "Si": 0.0, "Hf": 0.04, "Yb": 0.06, "Be": 0.0}, "lowest_empty_state_shares": {"O": 0.14, "Si": 0.0, "Hf": 0.85, "Yb": 0.02, "Be": 0.0}, "threshold_shift_V": -0.546, "largest_force_left_eV_per_angstrom": 0.552, "dopants": {"Be": {"effective_coordination_number": 2.88, "oxygen_bond_angstrom": 1.574, "share_of_its_oxygens_on_Si": 0.17, "share_of_its_oxygens_on_Hf": 0.5}, "Yb": {"effective_coordination_number": 5.03, "oxygen_bond_angstrom": 2.207, "share_of_its_oxygens_on_Si": 0.4, "share_of_its_oxygens_on_Hf": 0.68}}, "Si_O_Si_bridges": 43, "oxygens_on_one_Si": 10, "O_O_bonds": 0}, "HSE06_on_that_structure": {"slab_gap_eV": 5.2}, "structure_from_the_learned_potentials": {"cell_angstrom": [10.5, 10.5, 29.0], "elements": "O O O O Si O O Si O O O Si O O Si O O Si O O O O O O O O O O Si O Si O Si O O Si O Si O O O O Si O Si O O Si O O Si Si Si O O Si O O O O O Si Si O Si Si O Si Si Si O O O O O O O O O O O Hf Hf O Hf Hf O O O O O O O O O O O O O Hf O Hf O Hf O O O Hf O O O O Hf O O O O O Hf O Hf O Hf Hf Hf Hf Hf Hf Hf Hf O O O Hf Hf O O Hf O O O Hf O Hf Yb O O O Yb O Yb O Yb O O Be O Yb Be O Yb O O", "tags": "1011110101001111001100110100100110001000100101010101011100000001010010011121111122212121112221212222221212111222111122121121111121221222222211121111111111111111111", "positions_angstrom": [[1.106, 1.592, 10.337], [8.316, 8.392, 5.589], [1.231, 2.169, 15.266], [0.241, 7.766, 13.384], [0.969, 2.009, 11.949], [8.522, 4.934, 12.323], [6.318, 6.711, 5.411], [0.327, 0.954, 14.58], [1.421, 1.264, 5.665], [5.421, 1.312, 10.454], [6.534, 1.057, 6.09], [5.37, 5.598, 6.102], [5.94, 9.254, 10.643], [4.217, 5.198, 9.796], [7.455, 9.064, 11.402], [10.036, 2.75, 12.22], [9.181, 1.003, 5.731], [1.27, 0.757, 8.962], [7.314, 10.111, 12.587], [7.433, 2.508, 11.943], [0.269, 9.429, 5.865], [5.67, 9.144, 5.897], [7.699, 7.556, 11.989], [3.228, 7.578, 9.007], [2.613, 5.385, 7.706], [6.722, 5.51, 10.593], [7.86, 4.992, 8.267], [8.038, 2.604, 7.447], [5.204, 5.217, 11.078], [3.978, 0.631, 5.865], [2.709, 4.539, 6.321], [9.178, 6.236, 10.155], [2.468, 8.661, 9.964], [3.137, 3.019, 6.618], [5.168, 0.045, 8.163], [8.206, 8.943, 8.49], [1.343, 9.647, 9.364], [0.126, 0.5, 6.248], [1.202, 4.577, 5.729], [2.591, 0.856, 8.035], [5.13, 3.693, 11.637], [9.595, 8.329, 7.911], [6.825, 8.054, 6.172], [4.864, 6.429, 12.055], [2.78, 1.459, 6.534], [3.637, 9.817, 10.416], [8.992, 4.563, 5.927], [8.029, 6.135, 11.314], [10.44, 6.802, 5.937], [2.15, 2.948, 12.435], [10.389, 5.257, 6.41], [1.711, 7.646, 12.805], [3.793, 6.082, 8.546], [2.276, 6.194, 13.414], [9.135, 3.633, 10.052], [5.791, 2.243, 11.768], [3.939, 5.173, 5.434], [8.042, 10.459, 7.924], [7.034, 8.044, 7.801], [0.086, 0.824, 7.86], [4.993, 6.322, 7.503], [9.786, 8.22, 6.296], [7.77, 4.099, 6.917], [8.387, 9.129, 10.079], [9.235, 4.966, 9.136], [5.062, 10.38, 9.771], [6.305, 4.276, 6.259], [5.329, 0.082, 6.54], [8.75, 3.458, 11.629], [7.97, 1.132, 6.812], [10.423, 5.112, 8.044], [1.819, 7.835, 11.18], [7.414, 10.262, 15.871], [9.731, 3.498, 19.971], [5.778, 6.978, 23.535], [7.506, 8.669, 18.071], [4.422, 3.445, 19.88], [4.605, 6.745, 15.881], [10.023, 10.478, 19.905], [9.369, 1.782, 14.84], [8.541, 1.726, 21.773], [1.821, 8.723, 23.161], [4.407, 10.474, 22.062], [7.134, 6.506, 19.541], [9.654, 3.476, 22.062], [5.499, 5.23, 19.284], [5.819, 5.221, 21.579], [9.017, 4.818, 17.388], [6.524, 3.007, 15.348], [4.656, 7.036, 19.881], [8.22, 6.972, 23.588], [2.968, 10.474, 23.586], [3.292, 5.224, 21.774], [1.285, 7.505, 16.372], [0.527, 6.976, 23.533], [9.663, 1.644, 17.639], [5.778, 3.474, 23.537], [0.57, 8.722, 21.576], [2.968, 3.474, 23.589], [1.82, 5.224, 23.161], [8.219, 10.473, 23.586], [7.073, 8.723, 23.163], [4.883, 8.764, 17.805], [1.821, 1.722, 23.162], [5.536, 8.471, 14.106], [0.569, 5.224, 21.575], [7.383, 0.683, 18.909], [0.342, 8.617, 19.426], [4.589, 1.65, 17.975], [3.291, 1.725, 21.773], [8.543, 8.723, 21.772], [8.54, 5.225, 21.771], [4.207, 6.847, 13.89], [4.866, 10.376, 19.934], [1.089, 3.416, 17.912], [4.379, 4.799, 14.155], [8.219, 3.475, 23.589], [5.819, 1.716, 21.58], [0.245, 1.859, 19.334], [0.568, 1.715, 21.577], [3.116, 3.182, 18.12], [8.096, 6.803, 15.77], [7.071, 1.722, 23.164], [3.434, 10.346, 18.312], [10.282, 3.236, 16.351], [5.207, 4.327, 15.874], [8.554, 10.335, 17.516], [8.656, 5.15, 19.361], [4.406, 3.475, 22.066], [5.98, 1.863, 19.477], [2.968, 6.974, 23.587], [5.819, 8.722, 21.579], [10.274, 9.213, 17.624], [9.657, 10.475, 22.06], [7.071, 5.224, 23.164], [3.291, 8.724, 21.772], [0.528, 3.476, 23.531], [4.406, 6.976, 22.063], [5.778, 10.475, 23.535], [0.527, 10.474, 23.533], [3.774, 5.154, 18.06], [6.058, 8.501, 19.454], [9.835, 6.882, 19.843], [9.657, 6.975, 22.06], [7.316, 1.3, 14.368], [0.793, 0.754, 13.002], [3.033, 8.563, 13.285], [3.478, 3.358, 16.164], [3.149, 7.329, 17.407], [6.382, 5.308, 17.291], [4.827, 9.781, 12.712], [0.383, 4.736, 15.16], [10.239, 6.787, 15.161], [5.336, 1.37, 13.064], [2.171, 1.356, 18.972], [7.818, 5.643, 16.73], [0.29, 10.054, 15.318], [6.44, 8.213, 16.081], [1.086, 9.195, 16.388], [2.599, 9.688, 16.7], [2.303, 3.991, 14.228], [7.003, 3.729, 19.439], [2.267, 8.681, 19.082]]}, "structure_after_r2SCAN": {"cell_angstrom": [10.5, 10.5, 29.0], "elements": "O O O O Si O O Si O O O Si O O Si O O Si O O O O O O O O O O Si O Si O Si O O Si O Si O O O O Si O Si O O Si O O Si Si Si O O Si O O O O O Si Si O Si Si O Si Si Si O O O O O O O O O O O Hf Hf O Hf Hf O O O O O O O O O O O O O Hf O Hf O Hf O O O Hf O O O O Hf O O O O O Hf O Hf O Hf Hf Hf Hf Hf Hf Hf Hf O O O Hf Hf O O Hf O O O Hf O Hf Yb O O O Yb O Yb O Yb O O Be O Yb Be O Yb O O", "tags": "1011110101001111001100110100100110001000100101010101011100000001010010011121111122212121112221212222221212111222111122121121111121221222222211121111111111111111111", "positions_angstrom": [[1.037, 1.631, 10.264], [8.316, 8.392, 5.589], [1.628, 1.99, 14.988], [0.334, 7.543, 13.439], [0.999, 1.978, 11.86], [8.552, 4.892, 12.296], [6.318, 6.711, 5.411], [0.689, 0.756, 14.428], [1.421, 1.264, 5.665], [5.408, 1.412, 10.33], [6.534, 1.057, 6.09], [5.37, 5.598, 6.102], [6.005, 9.428, 10.833], [4.231, 5.208, 9.8], [7.56, 9.082, 11.45], [10.059, 2.668, 12.248], [9.181, 1.003, 5.731], [1.27, 0.757, 8.962], [7.867, 10.153, 12.55], [7.504, 2.456, 11.811], [0.269, 9.429, 5.865], [5.67, 9.144, 5.897], [7.712, 7.543, 12.011], [3.244, 7.586, 8.982], [2.613, 5.385, 7.706], [6.733, 5.518, 10.598], [7.86, 4.992, 8.267], [8.038, 2.604, 7.447], [5.216, 5.226, 11.089], [3.978, 0.631, 5.865], [2.709, 4.539, 6.321], [9.181, 6.232, 10.158], [2.484, 8.651, 9.948], [3.137, 3.019, 6.618], [5.168, 0.045, 8.163], [8.206, 8.943, 8.49], [1.367, 9.659, 9.379], [0.126, 0.5, 6.248], [1.202, 4.577, 5.729], [2.591, 0.856, 8.035], [5.193, 3.686, 11.639], [9.595, 8.329, 7.911], [6.825, 8.054, 6.172], [4.873, 6.458, 12.055], [2.78, 1.459, 6.534], [3.684, 9.78, 10.422], [8.992, 4.563, 5.927], [8.045, 6.123, 11.326], [10.44, 6.802, 5.937], [2.222, 2.918, 12.204], [10.389, 5.257, 6.41], [1.747, 7.471, 12.718], [3.793, 6.082, 8.546], [2.386, 6.021, 13.171], [9.223, 3.624, 10.037], [5.862, 2.226, 11.698], [3.939, 5.173, 5.434], [8.042, 10.459, 7.924], [7.034, 8.044, 7.801], [0.086, 0.824, 7.86], [4.993, 6.322, 7.503], [9.786, 8.22, 6.296], [7.77, 4.099, 6.917], [8.371, 9.061, 10.059], [9.235, 4.966, 9.136], [5.099, 10.414, 9.793], [6.305, 4.276, 6.259], [5.329, 0.082, 6.54], [8.811, 3.425, 11.598], [7.97, 1.132, 6.812], [10.423, 5.112, 8.044], [1.785, 7.799, 11.122], [7.937, 9.935, 15.529], [10.346, 3.006, 19.594], [6.445, 6.473, 23.13], [8.011, 8.367, 17.691], [5.078, 2.965, 19.5], [5.279, 6.408, 15.658], [10.688, 9.958, 19.464], [9.74, 1.51, 14.793], [9.208, 1.222, 21.368], [2.488, 8.219, 22.757], [5.074, 9.97, 21.657], [7.75, 6.069, 19.19], [10.321, 2.972, 21.657], [6.141, 4.729, 18.922], [6.486, 4.716, 21.174], [9.503, 4.434, 17.114], [6.896, 2.926, 14.874], [5.227, 6.556, 19.427], [8.887, 6.468, 23.183], [3.635, 9.97, 23.181], [3.958, 4.72, 21.369], [2.463, 7.368, 15.764], [1.194, 6.472, 23.129], [10.417, 1.129, 17.314], [6.445, 2.969, 23.132], [1.237, 8.218, 21.172], [3.635, 2.969, 23.185], [2.487, 4.719, 22.757], [8.886, 9.969, 23.181], [7.74, 8.218, 22.758], [5.434, 8.36, 17.44], [2.488, 1.217, 22.757], [5.57, 8.426, 13.99], [1.236, 4.72, 21.17], [8.1, 0.387, 18.379], [0.914, 8.138, 18.98], [5.244, 1.207, 17.596], [3.958, 1.221, 21.368], [9.21, 8.219, 21.368], [9.207, 4.721, 21.367], [4.224, 6.783, 13.898], [5.576, 9.91, 19.537], [1.706, 2.996, 17.695], [4.477, 4.75, 14.012], [8.886, 2.971, 23.184], [6.486, 1.212, 21.175], [0.93, 1.392, 18.998], [1.235, 1.211, 21.173], [3.732, 2.692, 17.749], [8.551, 6.482, 15.588], [7.738, 1.218, 22.759], [4.09, 9.975, 17.897], [10.782, 2.956, 16.222], [5.563, 4.148, 15.547], [9.24, 9.903, 17.029], [9.245, 4.687, 19.096], [5.072, 2.971, 21.661], [6.654, 1.39, 19.073], [3.635, 6.469, 23.182], [6.486, 8.217, 21.174], [10.652, 8.266, 17.156], [10.324, 9.97, 21.656], [7.738, 4.719, 22.759], [3.958, 8.22, 21.367], [1.195, 2.972, 23.126], [5.073, 6.472, 21.658], [6.445, 9.971, 23.13], [1.194, 9.97, 23.129], [4.409, 4.651, 17.675], [6.658, 8.039, 19.065], [10.48, 6.386, 19.489], [10.324, 6.47, 21.655], [7.714, 1.096, 14.111], [0.984, 0.632, 12.817], [2.99, 8.467, 13.238], [3.992, 2.928, 15.821], [3.93, 6.798, 17.332], [6.902, 4.837, 17.027], [4.632, 9.748, 12.764], [0.909, 4.583, 15.245], [10.776, 6.685, 15.344], [5.502, 1.241, 12.942], [2.844, 0.919, 18.657], [8.28, 5.263, 16.456], [0.82, 9.862, 15.221], [6.925, 7.95, 15.691], [2.122, 8.995, 15.728], [3.323, 9.808, 16.168], [2.56, 3.841, 14.028], [7.645, 3.278, 19.127], [2.821, 8.324, 18.532]]}, "run_times": ["melt and quench of 2 cells with the learned potential PET-MAD, 64 runs (163 atoms): 3,358 to 9,322 s each on 4 vCPUs (AMD EPYC).", "r²SCAN relaxation in VASP, 128 runs (163 atoms): 1,114 to 22,033 s each on 16 vCPUs (AMD EPYC, Intel Xeon).", "HSE06 single point in VASP, 4 runs (163 atoms): 1,211 to 2,397 s each on 16 vCPUs (AMD EPYC, Intel Xeon)."]}